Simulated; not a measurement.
{"formula": "C6H14Cl2N8Sn", "space_group": "P2_1/c", "property": "electric field gradients and quadrupole couplings", "method": {"name": "r²SCAN+rVV10", "program": "dft", "known_error": "In our tests on 74 crystals, 83 quadrupole couplings of various elements lay typically 10% from the measured ones, and within 25% four times in five, though small ones can be far off."}, "notes": ["The gradients are for atoms at rest. Vzz is the tensor's principal value of largest size. A coupling is the size of eQVzz/h, for the isotope's tabulated quadrupole moment Q (Stone, IAEA, INDC(NDS)-0833, 2021). A site's number counts its element's sites in the structure's order.", "Spin–orbit coupling is left out, which can move the gradients at and beside Sn. In our tests it moved some heavy elements' by next to nothing, and Bi's in Bi₂Se₃ by over half.", "Our tests had no ²H, and no ¹⁴N in a molecule. Where water or a CH₃, NH₃ or NH₄ group turns, a measured coupling is an average, and can be far smaller.", "The remaining notes are on the crystal's structure and ground state.", "In a crystal of molecules, the gap in r²SCAN+rVV10 was typically 35 to 45% narrower than by G₀W₀ in our tests."], "caution": "Some of these results are doubtful; see the notes after them.", "values": {"sites": {"Sn": {"Vzz_1e21_V_per_m2": -54.6, "asymmetry": 0.06}, "C1": {"Vzz_1e21_V_per_m2": 0.79, "asymmetry": 0.16}, "C2": {"Vzz_1e21_V_per_m2": -2.44, "asymmetry": 0.33}, "C3": {"Vzz_1e21_V_per_m2": -2.41, "asymmetry": 0.05}, "N1": {"Vzz_1e21_V_per_m2": 6.36, "asymmetry": 0.88, "isotope": "14N", "quadrupole_coupling_size_MHz": 3.14, "highest_NQR_line_MHz": 3.05}, "N2": {"Vzz_1e21_V_per_m2": -8.54, "asymmetry": 0.67, "isotope": "14N", "quadrupole_coupling_size_MHz": 4.22, "highest_NQR_line_MHz": 3.87}, "N3": {"Vzz_1e21_V_per_m2": -6.26, "asymmetry": 0.66, "isotope": "14N", "quadrupole_coupling_size_MHz": 3.1, "highest_NQR_line_MHz": 2.83}, "N4": {"Vzz_1e21_V_per_m2": -12.1, "asymmetry": 0.98, "isotope": "14N", "quadrupole_coupling_size_MHz": 6.0, "highest_NQR_line_MHz": 5.97}, "H1": {"Vzz_1e21_V_per_m2": 2.88, "asymmetry": 0.02, "isotope": "2H", "quadrupole_coupling_size_MHz": 0.199, "highest_NQR_line_MHz": 0.151}, "H2": {"Vzz_1e21_V_per_m2": 2.83, "asymmetry": 0.02, "isotope": "2H", "quadrupole_coupling_size_MHz": 0.196, "highest_NQR_line_MHz": 0.148}, "H3": {"Vzz_1e21_V_per_m2": 2.85, "asymmetry": 0.02, "isotope": "2H", "quadrupole_coupling_size_MHz": 0.197, "highest_NQR_line_MHz": 0.149}, "H4": {"Vzz_1e21_V_per_m2": 2.81, "asymmetry": 0.1, "isotope": "2H", "quadrupole_coupling_size_MHz": 0.194, "highest_NQR_line_MHz": 0.15}, "H5": {"Vzz_1e21_V_per_m2": 2.95, "asymmetry": 0.21, "isotope": "2H", "quadrupole_coupling_size_MHz": 0.204, "highest_NQR_line_MHz": 0.164}, "H6": {"Vzz_1e21_V_per_m2": 3.14, "asymmetry": 0.2, "isotope": "2H", "quadrupole_coupling_size_MHz": 0.217, "highest_NQR_line_MHz": 0.174}, "H7": {"Vzz_1e21_V_per_m2": 2.81, "asymmetry": 0.09, "isotope": "2H", "quadrupole_coupling_size_MHz": 0.194, "highest_NQR_line_MHz": 0.15}, "Cl": {"Vzz_1e21_V_per_m2": 8.83, "asymmetry": 0.37, "Vzz_axis": "at 72° to the line to its nearest atom, an H", "isotope": "35Cl", "quadrupole_coupling_size_MHz": 17.4, "highest_NQR_line_MHz": 8.92}}}, "structure": {"cell": {"a": 8.705, "b": 7.474, "c": 10.888, "beta": 112.2}, "sites": [["Sn", "2a", 0, 0, 0], ["C", "4e", 0.0222, 0.219, 0.4852], ["C", "4e", 0.2399, 0.0146, 0.8273], ["C", "4e", 0.4296, 0.6854, 0.4145], ["N", "4e", 0.2274, 0.5435, 0.437], ["N", "4e", 0.3484, 0.6697, 0.4933], ["N", "4e", 0.3656, 0.5718, 0.3096], ["N", "4e", 0.415, 0.5425, 0.2032], ["H", "4e", -0.0139, 0.1813, 0.3815], ["H", "4e", 0.058, 0.6543, 0.9717], ["H", "4e", 0.151, 0.1811, 0.54], ["H", "4e", 0.1657, 0.1171, 0.7618], ["H", "4e", 0.3808, 0.6514, 0.1412], ["H", "4e", 0.4583, 0.0341, 0.2598], ["H", "4e", 0.468, 0.2253, 0.5731], ["Cl", "4e", 0.1904, 0.0165, 0.249]], "relaxed_in": "r²SCAN+rVV10", "starting_structure": "a measured one from the Crystallography Open Database"}, "ground_state": {"method": "r²SCAN+rVV10", "program": "dft", "energy_above_hull_meV_per_atom": 267, "magnetic_order": "none"}, "notes_on_the_results": {"notes": ["By Löwdin's projections, Cl's p orbital along the axis of Vzz holds 1.75 electrons, and the two across it 1.93 each on average. These counts move charge from anions to cations, so they compare only between sites with like neighbours, and to about 0.03 electron. In our tests an imbalance of under 0.2 electron followed the gradient poorly.", "Where the asymmetry is near 1, Vzz's sign and axis say little.", "The remaining notes are on the crystal's structure and ground state.", "Its volume ends 6% smaller than in the measured structure from which it began. The calculation leaves out thermal and zero-point expansion."]}, "run_times": {"this_property": ["r²SCAN+rVV10 single point with electric field gradients (62 atoms, 72 k-points): 16 s on 16 vCPUs (AMD EPYC).", "r²SCAN+rVV10 single point (62 atoms, 72 k-points): 22 s on 16 vCPUs (AMD EPYC).", "Together these used 10 vCPU-minutes."]}}